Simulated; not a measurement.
{"formula": "YbZrSi2O7", "space_group": "C2", "property": "Bader charges", "method": {"name": "r²SCAN, with Bader's analysis of the density", "program": "our DFT code", "known_error": "In our tests on over 100 crystals, our DFT code's and VASP's mean charges of an element differed by 0.01 e in the median, and by about 0.3 e at most, in perchlorates, where our DFT code's match a calculation with all the electrons."}, "notes": ["Sites are numbered by element in the order of the structure's list, and are given only where an element's atoms differ by 0.05 e or more.", "A Bader charge is not an oxidation state: in a salt it's usually smaller, and in an alloy it also counts how the atoms share the space.", "Our own script averages the atoms' charges, and gives any maximum of the density on a bond between two like atoms of a non-metal or metalloid to those atoms.", "The values leave out spin–orbit coupling.", "The remaining notes are on the crystal's structure and ground state.", "r²SCAN binds trivalent Yb too weakly, by about 0.6 eV for each Yb atom beyond its usual error, and divalent YbCl₂ by 0.4, in our tests against measurement.", "r²SCAN puts ytterbium's filled 4f states too high, so the real gap may be much wider than r²SCAN's.", "The ground state's two gaps alone don't show whether spin–orbit coupling has inverted the bands.", "With spin–orbit coupling a gap in r²SCAN is usually too narrow, unless the bands are inverted, so it needn't be nearer the real one than the gap without."], "values": {"mean_charges_e": {"Yb": 1.76, "Zr": 2.68, "Si": 3.33, "O": -1.59}, "charges_of_unlike_sites_e": {"O1": -1.71, "O2": -1.57, "O3": -1.57, "O4": -1.55}, "mean_basin_volumes_Å3": {"Yb": 14.8, "Zr": 10.7, "Si": 2.8, "O": 15.2}}, "structure": {"cell": {"a": 6.833, "b": 8.719, "c": 4.713, "beta": 101.42}, "sites": [["Yb", "2a", 0, 0, 0], ["Zr", "2a", 0, 0.6115, 0], ["Si", "4c", 0.2137, 0.2894, 0.4165], ["O", "2b", 0, 0.2404, 0.5], ["O", "4c", 0.124, 0.7949, 0.2832], ["O", "4c", 0.1961, 0.4492, 0.2348], ["O", "4c", 0.237, 0.6492, 0.7873]], "relaxed_in": "r²SCAN", "starting_structure": "a calculated one from the Alexandria database"}, "ground_state": {"method": "r²SCAN", "program": "our DFT code", "energy_above_hull_meV_per_atom": 12, "magnetic_order": "none"}, "run_times": {"this_property": ["Our DFT code, r²SCAN single point with Bader charges (11 atoms, 288 k-points): 71 s on 4 vCPUs (Intel Xeon)."]}}